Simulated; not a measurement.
{"formula": "Cs4SrU3O12", "space_group": "Im-3m", "property": "electric field gradients and quadrupole couplings", "method": {"name": "r²SCAN", "program": "dft", "known_error": "In our tests on 74 crystals, 83 quadrupole couplings of various elements lay typically 10% from the measured ones, and within 25% four times in five, though small ones can be far off."}, "notes": ["The gradients are for atoms at rest. Vzz is the tensor's principal value of largest size. A coupling is the size of eQVzz/h, for the isotope's tabulated quadrupole moment Q (Stone, IAEA, INDC(NDS)-0833, 2021). A site's number counts its element's sites in the structure's order. The gradients are calculated with harder PAW data than usual, which can change the gradients at elements other than U by about a tenth.", "Spin–orbit coupling is left out, which can move the gradients at and beside U. In our tests it moved some heavy elements' by next to nothing, and Bi's in Bi₂Se₃ by over half.", "The remaining notes are on the crystal's structure and ground state.", "Where empty 5f levels set the gap, that in r²SCAN can be far narrower than a hybrid functional's, and we haven't tested it against measurement.", "With spin–orbit coupling a gap in r²SCAN is usually too narrow, so it needn't be nearer the real one than the gap without."], "structure": {"cell": {"a": 8.902}, "sites": [["Cs", "8c", 0.25, 0.25, 0.25], ["Sr", "2a", 0, 0, 0], ["U", "6b", 0, 0.5, 0.5], ["O", "12d", 0.25, 0, 0.5], ["O", "12e", 0.2835, 0, 0]], "relaxed_in": "r²SCAN", "starting_structure": "a calculated one from the Alexandria database"}, "values": {"sites": {"Cs": {"Vzz_1e21_V_per_m2": 8.52, "asymmetry": 0.0, "isotope": "133Cs", "quadrupole_coupling_size_MHz": 0.707, "highest_NQR_line_MHz": 0.152}, "Sr": {"Vzz_1e21_V_per_m2": 0.0}, "U": {"Vzz_1e21_V_per_m2": 32.1, "asymmetry": 0.0, "Vzz_axis": "along ⟨100⟩ (towards a neighbouring O)"}, "O1": {"Vzz_1e21_V_per_m2": 3.02, "asymmetry": 0.0, "isotope": "17O", "quadrupole_coupling_size_MHz": 1.87, "highest_NQR_line_MHz": 0.56}, "O2": {"Vzz_1e21_V_per_m2": 1.98, "asymmetry": 0.0, "isotope": "17O", "quadrupole_coupling_size_MHz": 1.23, "highest_NQR_line_MHz": 0.369}}}, "ground_state": {"method": "r²SCAN", "program": "dft", "energy_above_hull_meV_per_atom": 23, "magnetic_order": "none"}, "notes_on_the_results": {"notes": ["Among the atoms of U, Vzz lies along 3 different directions."]}, "run_times": {"this_property": ["r²SCAN single point with electric field gradients (20 atoms, 5×5×5 k-mesh, 800 eV cutoff): 2.2 min on 4 vCPUs (Intel Xeon)."]}}